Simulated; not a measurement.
{"formula": "MgZrIr2", "space_group": "P4/mmm", "property": "relaxed structure and formation energy", "method": {"name": "r²SCAN", "program": "our DFT code", "known_error": "On alloys and other crystals with few anions or none in our tests, it missed measured formation enthalpies by 0.05 eV per atom and volumes by 1.5% on average. Its competing phases and elements may have used any of our builds. Put on one zero, their energies agreed within 0.13 meV per atom in nine of ten, but about one magnetic run in fifty ended in another state."}, "notes": ["A learned potential took the relaxation's first steps, and DFT finished it. No distortion of lower symmetry was looked for, except any that an order of spins or orbitals brings, so the crystal may be unstable against one.", "The values with spin–orbit coupling rest on a further run, with no atom moved. All the others leave it out. In our tests on six compounds, our DFT code and VASP differed by 0.01 eV per atom on average in the coupling's effect on the formation energy.", "The hull is built from a list of measured and predicted phases of these elements, in the same method. Most of those were relaxed by a learned potential and then loosely by DFT, which in a few left the potential's cell as it was.", "In our tests the cohesive energies of 22 transition metals missed by 0.4 eV per atom on average, and a compound carries its elements' errors in proportion.", "The formation energy is relative to hcp Mg, ω-Zr (lower in r²SCAN than its usual form) and fcc Ir."], "caution": "Some of these results are doubtful; see the notes after them.", "values": {"formation_energy_eV_per_atom": -0.797, "energy_above_hull_meV_per_atom": 42, "cohesive_energy_eV_per_atom": 6.21, "band_gap_eV": 0.0, "states_at_fermi_level_per_eV_per_atom": 0.29, "unenhanced_sommerfeld_coefficient_mJ_per_K2_per_mol_of_atoms": 0.69, "density_g_per_cm3": 12.68, "volume_Å3_per_atom": 16.36, "magnetic_order": "none", "formation_energy_with_spin_orbit_eV_per_atom": -0.778, "band_gap_with_spin_orbit_eV": 0.0, "states_at_fermi_level_with_spin_orbit_per_eV_per_atom": 0.27, "dimensions_of_bonding": 3, "is_polar": false, "nearest_neighbours_Å": {"Mg–Ir": 2.76, "Zr–Ir": 2.78}, "neighbours": {"Mg": "8 Ir at 2.76 Å, 2 Zr at 3.10 Å and 4 Mg at 3.25 Å", "Zr": "8 Ir at 2.78 Å, 2 Mg at 3.10 Å and 4 Zr at 3.25 Å", "Ir": "4 Mg at 2.76 Å, 4 Zr at 2.78 Å and 6 Ir (1 at 3.07, 1 at 3.13 and 4 at 3.25 Å)"}, "lowest_mixture_of_other_formulas": [{"formula": "Mg2ZrIr3", "space_group": "Cmmm", "share_of_atoms": 0.75, "formation_energy_eV_per_atom": -0.694, "structure_is_from": "Alexandria"}, {"formula": "ZrIr", "space_group": "Cmcm", "share_of_atoms": 0.25, "formation_energy_eV_per_atom": -0.972, "structure_is_from": "the Materials Project"}], "energy_above_that_mixture_meV_per_atom": -33}, "structure": {"cell": {"a": 3.248, "c": 6.203}, "sites": [["Mg", "1a", 0, 0, 0], ["Zr", "1b", 0, 0, 0.5], ["Ir", "2h", 0.5, 0.5, 0.2475]], "relaxed_in": "r²SCAN", "before_relaxation": {"source": "a calculated one from the Open Quantum Materials Database", "space_group": "P4/mmm", "cell": {"a": 3.278, "c": 6.23}, "sites": [["Mg", "1a", 0, 0, 0], ["Zr", "1b", 0, 0, 0.5], ["Ir", "2h", 0.5, 0.5, 0.2477]]}}, "notes_on_the_results": {"notes": ["The states at the Fermi level are averaged over about 0.1 eV. Its bands overlap so little that this average may be what gives it most of them, so they and the Sommerfeld coefficient are only rough.", "The crystal lies 42 meV per atom above another structure of this formula, one from the Materials Project in space group Fm-3m. That structure has a formation energy of −0.839 eV per atom and 16.3 Å³ per atom, and is listed with 4 atoms in its primitive cell. On its own mesh of k-points, that structure's gap is zero in r²SCAN.", "Weak moments appear on a coarse mesh of k-points, but not on the finest.", "It has no gap, as the valence and conduction bands overlap, by at least 0.20 eV.", "With spin–orbit coupling it has no gap, as the valence and conduction bands overlap by at least 0.15 eV. Without it there is none, as they overlap by at least 0.20 eV. The two overlaps come from different k-points, so a change in them needn't all be the coupling's."]}, "run_times": {"relaxation_and_ground_state": ["The learned potential PET-MAD, first guess at the structure, which DFT may not use (4 atoms): 11 s on 4 vCPUs (AMD EPYC).", "Our DFT code, r²SCAN single point, 5 runs (4 atoms): from 6 s (486 k-points, light settings) to 12 s (128 k-points, spin-polarised) on 4 vCPUs (Intel Xeon), summing to 43 s.", "Our DFT code, r²SCAN relaxation (4 atoms, 576 k-points, spin-polarised, 5 steps): 36 s on 4 vCPUs (Intel Xeon).", "Our DFT code, r²SCAN relaxation, 2 runs (4 atoms, 3,150 k-points, spin-polarised, 6 steps): 30 to 41 s each on 16 vCPUs (Intel Xeon).", "Our DFT code, r²SCAN single point with band energies, 3 runs (4 atoms, 648 k-points): from 5 s (bands at 16 k-points) to 10 s (bands at 306 k-points) on 4 vCPUs (Intel Xeon), summing to 21 s.", "Our DFT code, r²SCAN single point with band energies (4 atoms, 648 k-points, bands at 933 k-points): 10 s on 16 vCPUs (Intel Xeon).", "Our DFT code, r²SCAN single point with density of states (4 atoms, 2,250 k-points): 13 s on 4 vCPUs (Intel Xeon).", "Our DFT code, r²SCAN+SOC single point with density of states (4 atoms, 2,250 k-points): 20 s on 16 vCPUs (Intel Xeon).", "Our DFT code, r²SCAN+SOC single point with band energies (4 atoms, 2,250 k-points, bands at 13 k-points): 21 s on 16 vCPUs (Intel Xeon).", "Together these used 41 vCPU-minutes."]}}